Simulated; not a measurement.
{"formula": "C15H15NSe2", "space_group": "P-1", "property": "relaxed structure and formation energy", "method": {"name": "r²SCAN+rVV10", "program": "dft", "known_error": "On molecular and organic crystals with hydrogen in our tests, none with a Hubbard U, it put 14 formation energies 0.1 eV per atom below their measured enthalpies, and made volumes 5% too small, on average. Its competing phases and elements may have used any of our builds. Put on one zero, their energies agreed within 0.13 meV per atom in nine of ten, but about one magnetic run in fifty ended in another state."}, "notes": ["The hull is built from a list of measured and predicted phases of these elements, in the same method. Most of those were relaxed by a learned potential and then loosely by DFT, which in a few left the potential's cell as it was.", "The formation energy leaves out zero-point energy, which matters with so much hydrogen.", "The cohesive energy is relative to free atoms, and not to free molecules.", "An organic compound can lie far above the hull and still keep, since its bonds change only over high barriers.", "The groups are judged by their atoms' distances, and leave out bonds to metals.", "A label such as C1 counts that element's sites, in the structure's order.", "The formation energy is relative to graphite, H₂ molecules, N₂ molecules and trigonal Se.", "Our list of phases has no other structure of this formula, so none was compared.", "In a crystal of molecules, the gap in r²SCAN+rVV10 was typically 35 to 45% narrower than by G₀W₀ in our tests."], "values": {"formation_energy_eV_per_atom": 0.007, "energy_above_hull_meV_per_atom": 176, "cohesive_energy_eV_per_atom": 4.87, "band_gap_eV": 2.93, "gap_is_direct": false, "least_direct_gap_eV": 3.01, "density_g_per_cm3": 1.88, "volume_Å3_per_atom": 9.83, "magnetic_order": "none", "covalent_groups_of_non_metals_per_formula_unit": {"C15H15NSe2": 1}, "dimensions_of_bonding": 0, "is_polar": false, "nearest_neighbours_Å": {"C–H": 1.08, "C–N": 1.33, "C–C": 1.39, "C–Se": 1.96}, "neighbours": {"C1, C3, C6 and C11": "2 H at 1.09 to 1.10 Å (108 to 111° apart), 1 C at 1.49 to 1.50 Å and 1 Se at 1.96 to 2.00 Å (C–C–Se 111 to 115°)", "C2 and C9": "1 N at 1.33 Å and 2 C at 1.39 to 1.50 Å", "C4, C7, C10, C12, C13, C14 and C15": "1 H at 1.08 to 1.09 Å and 2 C at 1.39 to 1.40 Å (C–C–C 118 to 122°)", "C5 and C8": "3 C at 1.40 to 1.49 Å", "H1, H2, H3, H4, H5, H6, H7, H8, H9, H10, H11, H12, H13, H14 and H15": "1 C at 1.08 to 1.10 Å", "N": "2 C at 1.33 Å (120° apart)", "Se1 and Se2": "2 C at 1.96 to 2.00 Å (96 to 97° apart)"}, "lowest_mixture_of_other_formulas": [{"formula": "CH4", "space_group": "I-43m", "share_of_atoms": 0.424, "formation_energy_eV_per_atom": -0.258, "structure_is_from": "the Materials Project"}, {"formula": "C", "share_of_atoms": 0.37}, {"formula": "(NH4)2Se5", "space_group": "P2_1/c", "share_of_atoms": 0.182, "formation_energy_eV_per_atom": -0.278, "structure_is_by_analogy": true}, {"formula": "NH3", "space_group": "P2_13", "share_of_atoms": 0.024, "formation_energy_eV_per_atom": -0.365, "structure_is_from": "the Materials Project"}], "energy_above_that_mixture_meV_per_atom": 176}, "structure": {"cell": {"a": 8.255, "b": 8.909, "c": 9.431, "alpha": 100.81, "beta": 90.06, "gamma": 107.46}, "sites": [["C", "2i", 0.0309, 0.3075, 0.1074], ["C", "2i", 0.037, 0.25, 0.683], ["C", "2i", 0.1251, 0.7986, 0.4089], ["C", "2i", 0.1217, 0.14, 0.6998], ["C", "2i", 0.16, 0.2612, 0.1856], ["C", "2i", 0.1851, 0.4888, 0.3989], ["C", "2i", 0.2065, 0.1264, 0.1227], ["C", "2i", 0.2355, 0.349, 0.3225], ["C", "2i", 0.2478, 0.4597, 0.8199], ["C", "2i", 0.2799, 0.1973, 0.7749], ["C", "2i", 0.3037, 0.6325, 0.8963], ["C", "2i", 0.3242, 0.0767, 0.1917], ["C", "2i", 0.3453, 0.3595, 0.835], ["C", "2i", 0.3536, 0.2973, 0.3908], ["C", "2i", 0.398, 0.1625, 0.327], ["H", "2i", 0.0192, 0.2553, -0.0078], ["H", "2i", 0.05, 0.4705, 0.3788], ["H", "2i", 0.0568, 0.4372, 0.125], ["H", "2i", 0.0652, 0.0135, 0.6542], ["H", "2i", 0.1007, 0.7665, 0.5151], ["H", "2i", 0.1502, 0.0595, 0.0168], ["H", "2i", 0.1884, 0.9273, 0.4253], ["H", "2i", 0.2186, 0.5144, 0.5146], ["H", "2i", 0.2734, 0.6415, 1.0102], ["H", "2i", 0.3509, 0.1156, 0.7876], ["H", "2i", 0.3574, 0.9716, 0.1389], ["H", "2i", 0.4093, 0.3623, 0.4975], ["H", "2i", 0.4408, 0.6867, 0.8935], ["H", "2i", 0.469, 0.4074, 0.8931], ["H", "2i", 0.4893, 0.1259, 0.3842], ["N", "2i", 0.0992, 0.4052, 0.7436], ["Se", "2i", 0.1986, 0.7715, 0.8175], ["Se", "2i", 0.2927, 0.6931, 0.331]], "relaxed_in": "r²SCAN+rVV10", "before_relaxation": {"source": "a measured one from the Crystallography Open Database", "space_group": "P-1", "cell": {"a": 8.368, "b": 8.925, "c": 9.562, "alpha": 100.3, "beta": 90.72, "gamma": 105.65}, "sites": [["C", "2i", 0.0343, 0.307, 0.1085], ["C", "2i", 0.0391, 0.2535, 0.6864], ["C", "2i", 0.1229, 0.7956, 0.4034], ["C", "2i", 0.1259, 0.1424, 0.7003], ["C", "2i", 0.1639, 0.2584, 0.1869], ["C", "2i", 0.1848, 0.485, 0.3987], ["C", "2i", 0.2127, 0.1258, 0.1267], ["C", "2i", 0.2367, 0.345, 0.3229], ["C", "2i", 0.244, 0.4584, 0.8202], ["C", "2i", 0.2813, 0.1977, 0.7739], ["C", "2i", 0.2977, 0.6302, 0.8928], ["C", "2i", 0.3322, 0.0763, 0.1937], ["C", "2i", 0.3408, 0.3564, 0.8332], ["C", "2i", 0.3571, 0.2936, 0.3887], ["C", "2i", 0.4043, 0.16, 0.3258], ["H", "2i", 0.0295, 0.2617, 0.0057], ["H", "2i", 0.0623, 0.4609, 0.3875], ["H", "2i", 0.0654, 0.4239, 0.1199], ["H", "2i", 0.0804, 0.0332, 0.6608], ["H", "2i", 0.0993, 0.7759, 0.5007], ["H", "2i", 0.1628, 0.067, 0.0367], ["H", "2i", 0.1727, 0.9109, 0.4106], ["H", "2i", 0.2164, 0.502, 0.5016], ["H", "2i", 0.2766, 0.6364, 0.9951], ["H", "2i", 0.3458, 0.1269, 0.7831], ["H", "2i", 0.3642, 0.9857, 0.1493], ["H", "2i", 0.4081, 0.3514, 0.4787], ["H", "2i", 0.4192, 0.6711, 0.8863], ["H", "2i", 0.4472, 0.3959, 0.8828], ["H", "2i", 0.4852, 0.1267, 0.3732], ["N", "2i", 0.0971, 0.407, 0.7447], ["Se", "2i", 0.188, 0.7686, 0.816], ["Se", "2i", 0.2858, 0.6839, 0.3282]]}}, "measured": ["Measured at 120 K: a = 8.368 Å, b = 8.925 Å, c = 9.562 Å, α = 100.30°, β = 90.72° and γ = 105.65° (Levason et al., Dalton Transactions, 2009; COD 7001413). The relaxed volume is 3.9% smaller. In the measured cell, the relaxed fractional coordinates put every atom but H within 0.09 Å of its measured place, and every H within 0.21 Å. A measured place of H is often rough, above all where it was found with X-rays, which hardly see H and put it too near the atom that it is bonded to."], "notes_on_the_results": {"notes": ["DFT reaches this structure both by itself and after a learned potential has taken the relaxation's first steps. No distortion of lower symmetry was looked for, except any that an order of spins or orbitals brings, so the crystal may be unstable against one.", "The strongest bonds, judged by their lengths, form separate C₁₅H₁₅NSe₂ groups, and the shortest contact between those is H–H at 2.30 Å. Between atoms other than H it is C–C at 3.47 Å.", "No moments survive from a start with parallel spins.", "The band gap is indirect, from the zone-boundary point k = (0.5, 0, 0) to the zone-boundary point k = (0.5, 0, −0.5). The least direct gap lies at a point near k = (−0.5, 0.08, 0.33). Here k is in the reciprocal axes of the conventional cell."]}, "run_times": {"relaxation_and_ground_state": ["The learned potential PET-MAD, first guess at the structure, which DFT may not use (66 atoms): 41 s on 4 vCPUs (AMD EPYC).", "r²SCAN+rVV10 single point, 2 runs (66 atoms, 18 k-points, spin-polarised): 20 to 24 s each on 16 vCPUs (AMD EPYC).", "r²SCAN+rVV10 relaxation, 4 runs (66 atoms): from 11 s (12 k-points, 6 steps) to 50 s (18 k-points, 15 steps) on 16 vCPUs (AMD EPYC), summing to 1.9 min.", "r²SCAN+rVV10 single point with band energies, 2 runs (66 atoms, 18 k-points): 15 s (bands at 31 k-points) and 22 s (bands at 78 k-points) on 16 vCPUs (AMD EPYC).", "Together these used 54 vCPU-minutes."]}}